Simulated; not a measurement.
{"title": "Electromigration: the electrons' wind on dissolved Ta as it jumps into a vacancy of Nb", "method": "Plane-wave PAW DFT, at 570 eV with a Fermi–Dirac smearing of 0.1 eV and no spin–orbit coupling, in a cell of 64 sites at the cold lattice. r²SCAN relaxed this named jump's ends, from shaken starts, and its path, by a nudged elastic band of five images, and searched its start and top for lower electronic states. Other routes through the crystal weren't searched here. On a spline through that band, and with no further relaxation, 11 images (half of them by symmetry) gave self-consistent Hamiltonians on 5×5×5 k-points, which the program projected on s, p and d orbitals on 2×2×2. The highest energy is that of a parabola through the top three. The wind is from our own script, and not from that program. It sets each Hamiltonian into the infinite crystal, solves for the scattered waves at the Fermi level (broadened by 0.06 eV) to all orders, fills them as a current would with one relaxation time for all, and sums their work on the atom and its yielding neighbours. Between images it interpolates the Hamiltonians by a cubic, and takes more points of that wherever the force peaks. PBEsol, RPBE and LAK take the same path, scaled to each one's own volume of the crystal, and start from the same spin state. This is a jump in the bulk, whereas atoms in a thin line mostly move along its boundaries and faces. LAK's energies aren't given.", "our tests": "From cells of 64 sites to ones of 108 or 125, r²SCAN's K changed by 1 to 11% for the own atoms of Al, Cu and Mo, by 9 µΩ·cm (over half of a value near zero) for Rh's, and by 40% for Ni in NiAl. From about 100 sites to twice as many, it changed by 7% for that jump and by 4% for one of Al in CuAl2. Twice as many images changed it by 2% or less for Mn in Cu and Nb in Al3Nb, by 3 and 12 µΩ·cm (17% and nearly all, of values near zero) for Ir in IrAl and Rh in RhSi, and by 6 to 48% for Co in Cu, Rh, Ir, W and Co2Si, whose electronic state seems to switch on the way. A band of 11 images changed it by at most 5% in five crooked jumps, and twice the broadening raised Mo's by 11%. On unrelaxed jumps in PBEsol, a rough second route through the program's own linear response gave the force at the top within about 15% in Cu and Al and 35% in Mo. The single relaxation time is untested, and matters most where electrons and holes nearly cancel.", "lab check": "This method missed its lab check. Against 14 firmly measured effective charges times resistivities, nearly all in noble or simple metals, the main method had the wrong sign in 1 (sodium, whose cold cell distorted), and erred by a factor of 1.7 on average, with a wrong sign counted as tenfold. Against 14 less certain ones it had the wrong sign in 4, and the factor was 3.3. In transition metals its sign was wrong in 3 of 4. Most measurements include the direct force, and laboratories differ severalfold. We found none for Ru, Mo, Rh, Ir, W or a compound.", "host": {"formula": "Nb", "structure": "bcc", "space group": "Im-3m (229)", "a, b and c in r²SCAN, Å": [3.304, 3.304, 3.304]}, "jump": {"sites": "from the Nb site to another", "length, Å": 2.86, "in units of a, b and c": [0.5, 0.5, 0.5]}, "result": {"about": "K is the current's work over the whole jump, divided by the jump's length, the charge e and the current density. It's negative where the atom is pushed along the electrons' flow, towards the anode, and K over the metal's resistivity is the wind's part of this jump's effective charge Z*. The field's direct force isn't in it. An element's measured Z* combines all the jumps that carry it through the crystal, and a solute's also has the flow of vacancies around it.", "the wind's coefficient K, in µΩ·cm, for a current along the jump": {"r²SCAN": 103, "PBEsol": 94, "RPBE": 101, "LAK": 113}, "K with the Fermi level 0.05 eV lower and higher, in r²SCAN": [98, 106], "direction": "As calculated, with the current along the jump, the wind pushes it against the electrons' flow in each method, and their range is 18% of their mean. K's real sign may be the opposite, since this method often had the wrong sign against the few, uncertain measurements in transition metals.", "the size of its mean force at 10 MA/cm², in r²SCAN, eV/µm": 0.1, "the highest energy over the start, with no current, eV": {"r²SCAN": 0.82, "PBEsol": 0.76, "RPBE": 0.74}, "rates": {"about": "The common logarithm of (kT/h) exp(−E/kT), per second, for this jump once the vacancy is there, with the highest energy as E. The prefactor is assumed, so it may be a power of ten or two off. In our tests, larger cells changed such barriers by up to 7%, or by up to about 2.5 powers of ten at 105 °C.", "105 °C": {"r²SCAN": 2.0, "PBEsol": 2.8, "RPBE": 3.0}, "400 °C": {"r²SCAN": 7.0, "PBEsol": 7.5, "RPBE": 7.6}}}, "along the path, in r²SCAN": {"the atom's progress along the jump at each image, Å": [0.12, 0.32, 0.56, 0.85, 1.15, 1.43, 1.72, 2.01, 2.3, 2.54, 2.74], "energy at each image, eV": [0.0, 0.06, 0.23, 0.48, 0.72, 0.82, 0.72, 0.48, 0.23, 0.06, 0.0], "K in each stretch between images, µΩ·cm": [58, 36, 64, 146, 228, 227, 146, 64, 36, 58], "its nearest atoms in r²SCAN, Å": {"at the start": ["3 Nb at 2.87", "3 Nb at 2.90", "1 Nb at 2.98", "3 Nb at 3.12", "2 Nb at 3.34", "1 Nb at 3.35"], "at the top": ["6 Nb at 2.81"]}, "the whole defect's resistivity, µΩ·cm per at.%": {"by our script, with Ziman's formula, along the jump": {"at the start": 6.55, "at the middle image": 8.48}, "at the start, as a mean over directions": {"by that formula": 6.63, "by the program's own solver, in r²SCAN": 6.22}}}, "series": ["The electrons' wind on dissolved Ta in conductors for wiring", "The electrons' wind on atoms that jump 2.86 Å into a vacancy of Nb"], "structures, in r²SCAN": {"crystal": {"primitive vectors, Å": [[-1.6522, 1.6522, 1.6522], [1.6522, -1.6522, 1.6522], [1.6522, 1.6522, -1.6522]], "atoms, Å": ["Nb 0 0 0"], "supercell, in primitive vectors": [[4, 0, 0], [0, 4, 0], [0, 0, 4]]}, "the jump's two sites, Å": [[0.0, 0.0, 0.0], [1.6522, 1.6522, 1.6522]], "the atom and its nearest at the start, from its first site": ["Ta 0.07 0.071 0.072", "Nb 1.656 -1.723 1.655", "Nb -1.727 1.656 1.655", "Nb 1.655 1.654 -1.726", "Nb -1.647 -1.646 1.657", "Nb -1.647 1.652 -1.649", "Nb 1.655 -1.646 -1.648", "Nb -1.651 -1.652 -1.651", "Nb 0.088 0.088 3.188", "Nb 0.089 3.188 0.09", "Nb 3.188 0.091 0.093", "Nb -3.269 -0.009 -0.01", "Nb -0.006 -3.27 -0.008", "Nb -0.01 -0.009 -3.272", "Nb 0.077 3.228 3.228", "Nb 3.231 0.077 3.231", "Nb 3.231 3.231 0.078"], "the atom and its nearest at the top, from its first site": ["Ta 0.826 0.826 0.826", "Nb 3.375 -0.012 -0.01", "Nb -1.722 1.664 1.662", "Nb 1.665 -1.722 1.664", "Nb -0.013 3.375 -0.012", "Nb 1.663 1.663 -1.726", "Nb -0.011 -0.011 3.378", "Nb -1.565 -1.564 1.615", "Nb 3.217 3.216 0.038", "Nb 0.036 3.215 3.217", "Nb 1.616 -1.563 -1.565", "Nb -1.565 1.618 -1.567", "Nb 3.217 0.035 3.219", "Nb 3.227 3.226 3.22", "Nb -1.575 -1.575 -1.568", "Nb 1.626 4.962 1.627", "Nb 0.026 -3.31 0.025", "Nb 1.63 1.629 4.962", "Nb 0.022 0.024 -3.31", "Nb -3.312 0.025 0.024", "Nb 4.965 1.627 1.628"]}, "run_times": ["r²SCAN relaxation of the perfect crystal (1 atoms): 4 s on 8 vCPUs (AMD EPYC).", "r²SCAN relaxations and nudged elastic band in the DFT code (63 atoms): 4,578 s on 16 vCPUs (Intel Xeon 6975P-C).", "r²SCAN single points along a jump, with their models in local orbitals, in the DFT code (63 atoms): 2,064 s on 16 vCPUs (AMD EPYC 9755).", "PBEsol stresses of the perfect crystal, for its volume, in the DFT code (1 atoms): 7 s on 8 vCPUs (AMD EPYC).", "PBEsol single points along a jump, with their models in local orbitals, in the DFT code (63 atoms): 1,207 s on 16 vCPUs (AMD EPYC 9755).", "RPBE stresses of the perfect crystal, for its volume, in the DFT code (1 atoms): 7 s on 8 vCPUs (AMD EPYC).", "RPBE single points along a jump, with their models in local orbitals, in the DFT code (63 atoms): 1,515 s on 16 vCPUs (Intel Xeon Platinum 8488C).", "LAK stresses of the perfect crystal, for its volume, in the DFT code (1 atoms): 10 s on 8 vCPUs (AMD EPYC).", "LAK single points along a jump, with their models in local orbitals, in the DFT code (63 atoms): 1,075 s on 16 vCPUs (Intel Xeon 6975P-C).", "r²SCAN residual resistivity in the DFT code (63 atoms): 105 s on 16 vCPUs (AMD EPYC 9R45)."]}